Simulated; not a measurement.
{"formula": "Sr3InO", "space_group": "C2/m", "property": "band gap", "method": {"name": "HSE06, without phonons or spin–orbit coupling", "program": "dft", "known_error": "In our tests HSE06 left no gap in two magnets that are measured to have one of about 1 eV or more."}, "notes": ["The calculation keeps the crystal's symmetry, so it could miss a gap that needs orbitals or charges to order, or atoms to pair."], "caution": "The crystal's structure or ground state is in some doubt; see the notes after the results.", "values": {"band_gap_eV": 0.0}, "structure": {"cell": {"a": 12.211, "b": 4.944, "c": 11.149, "beta": 106.55}, "sites": [["Sr", "4i", 0.0609, 0, 0.1678], ["Sr", "4i", 0.1648, 0, 0.594], ["Sr", "4i", 0.3425, 0, 0.0643], ["In", "4i", 0.475, 0, 0.6281], ["O", "4i", 0.1361, 0, 0.984]], "relaxed_in": "r²SCAN+rVV10", "starting_structure": "a calculated one from the Alexandria database"}, "ground_state": {"method": "r²SCAN+rVV10", "program": "dft", "energy_above_hull_meV_per_atom": 127, "band_gap_eV": 0.0, "magnetic_order": "ferromagnetic", "kind_of_order_is_decided_in_this_method": false}, "notes_on_the_results": {"notes": ["Neither spin has a gap at the Fermi level in HSE06.", "The remaining notes are on the crystal's structure and ground state.", "The crystal lies 127 meV per atom above another structure of this formula, one from OQMD in space group Pm-3m.", "The magnetic order is undecided, since a rougher run with opposed spins, which are slight within the atomic spheres, ended near or below parallel spins and wasn't followed up. DFT often gives a metal weak moments that the real one lacks, so this one's may not be real."]}, "run_times": {"this_property": ["HSE06 single point with band energies (10 atoms, 60 k-points, bands at 11 k-points, spin-polarised): 54 s on 16 vCPUs (AMD EPYC)."]}}